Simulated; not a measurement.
{"formula": "C3H3KN10O2", "space_group": "P-1", "property": "relaxed structure and formation energy", "method": {"name": "r²SCAN+rVV10", "program": "dft", "known_error": "On molecular and organic crystals with hydrogen in our tests, none with a Hubbard U, it put 14 formation energies 0.1 eV per atom below their measured enthalpies, and made volumes 5% too small, on average. Its competing phases and elements may have used any of our builds. Put on one zero, their energies agreed within 0.13 meV per atom in nine of ten, but about one magnetic run in fifty ended in another state."}, "notes": ["A learned potential took the relaxation's first steps, and DFT finished it. No distortion of lower symmetry was looked for, except any that an order of spins or orbitals brings, so the crystal may be unstable against one.", "The hull is built from a list of measured and predicted phases of these elements, in the same method. Most of those were relaxed by a learned potential and then loosely by DFT, which in a few left the potential's cell as it was.", "An organic compound can lie far above the hull and still keep, since its bonds change only over high barriers.", "The groups are judged by their atoms' distances, and leave out bonds to metals.", "A label such as C1 counts that element's sites, in the structure's order.", "The formation energy is relative to bcc K, graphite, O₂ molecules, N₂ molecules and H₂ molecules.", "Our list of phases has no other structure of this formula, so none was compared.", "The gap in r²SCAN+rVV10 is typically 20 to 30% too narrow, by our tests."], "values": {"formation_energy_eV_per_atom": -0.097, "energy_above_hull_meV_per_atom": 392, "cohesive_energy_eV_per_atom": 4.56, "band_gap_eV": 3.15, "gap_is_direct": false, "least_direct_gap_eV": 3.24, "density_g_per_cm3": 1.99, "volume_Å3_per_atom": 11.01, "magnetic_order": "none", "covalent_groups_of_non_metals_per_formula_unit": {"C3HN10O": 1, "H2O": 1}, "dimensions_of_bonding": 3, "is_polar": false, "nearest_neighbours_Å": {"O–H": 0.98, "N–H": 1.02, "N–N": 1.13, "O–N": 1.29, "C–N": 1.33, "K–O": 2.8}, "neighbours": {"K": "4 O at 2.80 to 3.03 Å and 5 N at 2.80 to 3.15 Å [3 more N at 3.36 to 3.43 Å]", "C1": "3 N (1 at 1.33, 1 at 1.35 and 1 at 1.39 Å)", "C2 and C3": "2 N at 1.34 to 1.35 Å and 1 C at 1.43 Å", "O1": "2 H at 0.98 Å (106° apart) and 3 K (1 at 2.80, 1 at 2.82 and 1 at 3.03 Å)", "O2": "1 N at 1.29 Å and 1 K at 2.93 Å", "N1": "1 N at 1.13 Å and 1 K at 2.97 Å", "N2": "2 N at 1.13 and 1.24 Å (170° apart)", "N3 and N8": "1 N at 1.24 to 1.35 Å and 1 C at 1.33 to 1.39 Å (N–N–C 102 to 117°)", "N4 and N5": "2 N at 1.31 to 1.34 Å (106 to 112° apart) and 1 K at 2.80 to 3.06 Å", "N6": "1 O at 1.29 Å, 1 N at 1.33 Å and 1 C at 1.35 Å", "N7": "1 C at 1.34 Å, 1 N at 1.34 Å (C–N–N 106°) and 2 K at 2.94 and 3.15 Å", "N9": "2 C at 1.34 and 1.35 Å (102° apart)", "N10": "1 H at 1.02 Å, 1 C at 1.34 Å and 1 N at 1.35 Å (C–N–N 110°)", "H1": "1 O at 0.98 Å, facing 1 N at 1.94 Å (O–H···N 172°)", "H2": "1 O at 0.98 Å, facing 1 O at 1.79 Å (O–H···O 169°)", "H3": "1 N at 1.02 Å, facing 1 N at 2.09 Å (N–H···N 134°)"}, "shortest_distances_of_other_pairs_Å": {"K–K": 3.54}, "lowest_mixture_of_other_formulas": [{"formula": "N2", "space_group": "P4_2/mnm", "share_of_atoms": 0.368, "formation_energy_eV_per_atom": -0.047, "structure_is_from": "the Materials Project"}, {"formula": "K2C3O3N3H", "space_group": "Cmcm", "share_of_atoms": 0.316, "formation_energy_eV_per_atom": -1.063}, {"formula": "NH4CH2O2N", "space_group": "Ibam", "share_of_atoms": 0.145, "formation_energy_eV_per_atom": -0.731, "structure_is_from": "the Materials Project"}, {"formula": "C3H6N6", "space_group": "P2_1/c", "share_of_atoms": 0.132, "formation_energy_eV_per_atom": -0.23}, {"formula": "C", "share_of_atoms": 0.04}], "energy_above_that_mixture_meV_per_atom": 392}, "structure": {"cell": {"a": 5.351, "b": 7.669, "c": 11.424, "alpha": 97.29, "beta": 103.4, "gamma": 109.77}, "sites": [["K", "2i", 0.1589, 0.3338, 0.4215], ["C", "2i", 0.2794, 0.2765, 0.9195], ["C", "2i", 0.3975, 0.8226, 0.2996], ["C", "2i", 0.4766, 0.1971, 0.7963], ["O", "2i", 0.3118, 0.5739, 0.6534], ["O", "2i", 0.2635, 0.075, 0.2446], ["N", "2i", 0.0225, 0.3194, 0.1526], ["N", "2i", 0.0857, 0.3345, 0.0658], ["N", "2i", 0.136, 0.3714, 0.9696], ["N", "2i", 0.1771, 0.9369, 0.4067], ["N", "2i", 0.2307, 0.8001, 0.4516], ["N", "2i", 0.2809, 0.953, 0.3113], ["N", "2i", 0.3654, 0.7259, 0.388], ["N", "2i", 0.3569, 0.146, 0.9653], ["N", "2i", 0.348, 0.3148, 0.8164], ["N", "2i", 0.4817, 0.0962, 0.8841], ["H", "2i", 0.3175, 0.4928, 0.7127], ["H", "2i", 0.45, 0.7004, 0.6973], ["H", "2i", 0.4319, 0.0034, 0.1052]], "relaxed_in": "r²SCAN+rVV10", "before_relaxation": {"source": "a calculated one from the Materials Cloud three-dimensional crystals database, as copied in the data set Massive Atomic Diversity", "space_group": "P-1", "cell": {"a": 5.438, "b": 7.794, "c": 11.453, "alpha": 95.1, "beta": 102.29, "gamma": 107.99}, "sites": [["K", "2i", 0.1609, 0.3492, 0.4215], ["C", "2i", 0.2879, 0.2778, 0.9177], ["C", "2i", 0.3965, 0.8318, 0.3016], ["C", "2i", 0.4801, 0.1937, 0.7942], ["O", "2i", 0.3078, 0.5621, 0.6477], ["O", "2i", 0.3207, 0.1055, 0.2522], ["N", "2i", 0.0252, 0.3153, 0.1504], ["N", "2i", 0.0934, 0.3349, 0.0639], ["N", "2i", 0.1511, 0.3742, 0.969], ["N", "2i", 0.1963, 0.9623, 0.4092], ["N", "2i", 0.2175, 0.8143, 0.4505], ["N", "2i", 0.3076, 0.9755, 0.3155], ["N", "2i", 0.339, 0.7304, 0.3869], ["N", "2i", 0.3579, 0.1434, 0.9636], ["N", "2i", 0.3585, 0.3151, 0.8139], ["N", "2i", 0.4786, 0.0914, 0.8829], ["H", "2i", 0.3206, 0.4822, 0.7102], ["H", "2i", 0.4321, 0.6869, 0.6871], ["H", "2i", 0.4413, 0.0131, 0.1063]]}}, "notes_on_the_results": {"notes": ["No moments survive from a start with parallel spins.", "The band gap is indirect, from the zone-boundary point k = (−0.5, 0.5, 0.5) to the zone-boundary point k = (0, 0, 0.5). The least direct gap lies at the zone-boundary point k = (−0.5, 0.5, 0.5). Here k is in the reciprocal axes of the conventional cell."]}, "run_times": {"relaxation_and_ground_state": ["The learned potential PET-MAD, first guess at the structure, which DFT may not use (38 atoms): 28 s on 4 vCPUs (AMD EPYC).", "r²SCAN+rVV10 single point, 2 runs (38 atoms): 12 s (24 k-points, spin-polarised) and 24 s (105 k-points) on 16 vCPUs (AMD EPYC).", "r²SCAN+rVV10 relaxation (38 atoms, 24 k-points, 14 steps): 25 s on 16 vCPUs (AMD EPYC).", "r²SCAN+rVV10 single point with band energies, 2 runs (38 atoms, 24 k-points): 15 s (bands at 74 k-points) and 28 s (bands at 108 k-points) on 16 vCPUs (AMD EPYC).", "Together these used 30 vCPU-minutes."]}}